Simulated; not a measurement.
{"material": "amorphous Sb₅₀Ge₁₉Se₃₁", "family": "infrared chalcogenide glasses", "design": {"base": "Sb", "second": "Ge", "second_percent": 19, "third": "Se", "third_percent": 31, "fourth": null, "fourth_percent": 0}, "nominal_atomic_percent": {"Ge": 19.0, "Sb": 50.0, "Se": 31.0}, "method": "One cell of this glass, which learned potentials quenched from the melt and DFT then relaxed. One cell's values scatter about the glass's. The melts were cooled under a load, which was chosen to bring six trial glasses near their measured densities. So fast a quench leaves more disorder than a real glass has, and the composition may really crystallise or unmix. VASP then calculated the cells in r²SCAN+rVV10 at one k-point, without spin. A cell counts as relaxed if no force is over 0.15 eV/Å. A learned potential proposes how the ions follow a strain or a field, and directions in which it slides are pinned. That can leave one cell's modulus a fifth too high. The moduli are Voigt's averages, an upper bound. Neighbours are counted within 0.4 Å of the sum of their covalent radii but not across four-membered rings, and their means are over the atoms. The mean bond length averages each kind of bond's median. The formation energy is from the elements' crystals and molecules, whose runs had their own cutoff and k-meshes, with no correction. The electrons' responses are plain r²SCAN's. The spectrum is of independent electrons on a finer mesh, with the empty bands raised by HSE06's shift. Tauc's line is fitted where α is 100,000 to 400,000 per cm. The index is at 1550 nm, from that spectrum alone. The index leaves out the defects' absorption, below the Tauc gap or under 0.25 eV in r²SCAN. A nearly gapless cell's index can be a fifth from the others'.", "check_against_measurements": {"summary": "Against measurements on chalcogenide films and glasses, this method's mean error, and its root-mean-square error in a change, were: density 3% low and 4% (32 cases, and 1 with no value); Young's modulus 14% low and 20% (32 cases); index 7% high and 11% (18 cases); dielectric constant κ 4% high and 24% (8 cases, and 2 with no value); Tauc gap 22% low and 29% (27 cases). Over amorphous materials of all sorts, they were 1% high and 2% for 50 bond lengths, and 1% high and 13% for 53 coordination numbers. Between like materials the Tauc gap did no better than predicting no change. There were too few cases to judge dielectric constant κ. No formation energy or thermal conductivity was compared.", "properties": {"density": {"bar": "met", "least_change_taken_as_resolved": "10%"}, "Young's modulus": {"bar": "missed, with an error in a change of 20%, against a bar of 13% and 44% for predicting no change", "least_change_taken_as_resolved": "22%"}, "refractive index": {"bar": "missed, with an error in a change of 11%, against a bar of 3.5% and 22% for predicting no change", "least_change_taken_as_resolved": "13%"}, "mean bond length": {"bar": "missed, with an error in a change of 2.7% among films, against a bar of 2% and 22% for predicting no change", "least_change_taken_as_resolved": "4%"}, "mean coordination number": {"bar": "missed, with an error in a change of 13% (15% among films), against a bar of 10% and 69% for predicting no change", "least_change_taken_as_resolved": "17%"}}, "failed": {"Tauc gap, between like materials": "an error in a change of 29%, against a bar of 9% and 24% for predicting no change"}}, "atoms_in_the_cell": {"Ge": 19, "Sb": 50, "Se": 31}, "density_g_per_cm3": 5.669, "youngs_modulus_gpa": 35.561, "mean_coordination": 2.98, "mean_bond_length_angstrom": 2.708, "formation_energy_ev_per_atom": -0.02, "bulk_modulus_gpa": 24.569, "shear_modulus_gpa": 14.125, "failures": [], "structure_from_the_learned_potential": {"cubic_cell_side_angstrom": 14.22, "positions_angstrom": {"Ge": [[9.784, 4.889, 8.351], [4.129, 1.047, 13.329], [4.479, 13.29, 7.106], [8.25, 10.411, 6.831], [4.716, 0.73, 10.759], [8.214, 5.673, 10.203], [7.662, 13.846, 13.096], [11.935, 4.606, 9.554], [4.355, 9.11, 11.715], [11.543, 10.228, 7.088], [9.648, 2.475, 11.425], [1.444, 11.441, 1.658], [4.939, 11.594, 0.174], [10.912, 12.365, 0.625], [1.391, 3.966, 1.18], [13.081, 1.807, 6.525], [1.711, 4.03, 11.823], [12.837, 7.118, 7.477], [10.751, 1.861, 5.751]], "Sb": [[11.36, 12.444, 8.46], [5.176, 4.079, 1.491], [13.368, 9.391, 1.29], [2.188, 7.785, 8.874], [11.73, 12.803, 12.292], [11.443, 5.558, 0.476], [0.366, 14.01, 14.038], [4.752, 1.928, 3.368], [7.119, 2.768, 4.981], [9.702, 8.768, 8.366], [4.279, 5.099, 6.543], [13.232, 0.607, 10.369], [4.16, 8.059, 1.278], [4.062, 6.415, 10.55], [7.979, 13.774, 9.819], [2.353, 1.401, 1.295], [3.462, 4.024, 9.032], [7.61, 8.692, 13.683], [7.947, 5.289, 3.792], [1.539, 13.798, 5.141], [2.637, 11.45, 6.459], [9.95, 2.418, 1.861], [6.518, 7.504, 9.345], [7.18, 3.574, 11.481], [4.398, 11.155, 4.165], [8.812, 2.477, 7.467], [3.103, 10.355, 9.639], [2.768, 3.18, 5.005], [13.797, 2.214, 12.692], [2.297, 13.002, 12.117], [14.045, 3.185, 8.608], [8.054, 4.462, 1.019], [13.491, 4.809, 4.113], [13.299, 7.363, 13.447], [9.66, 11.493, 10.636], [11.282, 8.474, 11.597], [11.1, 10.484, 4.46], [8.069, 0.676, 3.157], [0.564, 11.725, 10.173], [10.344, 6.709, 6.459], [13.205, 6.878, 10.077], [8.803, 13.032, 7.118], [0.471, 5.402, 6.727], [10.359, 13.76, 4.498], [6.896, 6.187, 6.855], [12.375, 14.021, 2.297], [5.649, 8.405, 5.406], [5.903, 2.53, 9.087], [12.659, 8.006, 3.736], [2.917, 7.568, 6.082]], "Se": [[3.997, 3.319, 12.459], [3.094, 9.91, 13.716], [8.573, 9.83, 4.524], [2.381, 0.518, 10.17], [5.436, 12.851, 9.445], [13.781, 13.771, 6.845], [6.512, 10.274, 11.913], [8.506, 12.422, 0.751], [13.971, 12.214, 3.448], [3.648, 12.792, 2.174], [1.839, 5.226, 3.217], [3.154, 1.132, 6.983], [10.656, 3.713, 4.227], [10.876, 10.024, 0.982], [13.737, 9.303, 7.042], [9.819, 0.971, 13.277], [13.176, 3.658, 1.262], [6.073, 9.829, 1.656], [13.353, 10.651, 12.075], [9.23, 6.779, 12.133], [6.143, 13.369, 5.457], [10.653, 6.887, 2.563], [10.668, 1.218, 9.629], [5.402, 6.072, 3.275], [6.225, 1.121, 0.271], [11.461, 4.013, 11.828], [5.802, 6.882, 13.6], [1.784, 5.628, 13.792], [2.338, 9.578, 3.154], [5.94, 10.148, 7.328], [14.085, 2.195, 4.366]]}}, "structure_relaxed_by_dft": {"cubic_cell_side_angstrom": 14.268, "positions_angstrom": {"Ge": [[9.736, 4.89, 8.326], [3.964, 0.995, 13.493], [4.538, 13.338, 7.117], [8.237, 10.501, 6.793], [4.831, 0.592, 10.865], [8.215, 5.702, 10.213], [7.644, 13.896, 13.175], [11.899, 4.591, 9.533], [4.497, 9.13, 11.747], [11.55, 10.297, 7.073], [9.627, 2.512, 11.522], [1.472, 11.468, 1.622], [4.983, 11.595, 0.021], [11.088, 12.538, 0.629], [1.486, 4.013, 1.279], [13.089, 1.771, 6.532], [1.442, 4.036, 11.964], [12.851, 7.134, 7.456], [10.767, 1.87, 5.724]], "Sb": [[11.369, 12.52, 8.474], [5.184, 3.985, 1.511], [13.529, 9.351, 1.277], [2.172, 7.867, 9.066], [11.746, 12.786, 12.239], [11.441, 5.561, 0.422], [0.482, 13.95, 14.115], [4.93, 1.955, 3.541], [7.386, 2.829, 4.773], [9.703, 8.792, 8.288], [4.178, 5.101, 6.801], [13.28, 0.56, 10.536], [4.227, 8.023, 1.19], [4.078, 6.367, 10.658], [7.994, 13.797, 9.78], [2.329, 1.183, 1.519], [3.476, 3.909, 9.302], [7.708, 8.725, 13.762], [8.025, 5.465, 3.656], [1.596, 13.896, 5.176], [2.673, 11.514, 6.445], [10.072, 2.419, 1.763], [6.446, 7.497, 9.405], [7.186, 3.679, 11.616], [4.316, 11.147, 4.095], [8.74, 2.486, 7.401], [3.14, 10.465, 9.689], [2.848, 3.253, 5.072], [13.717, 2.108, 12.929], [2.507, 12.961, 12.239], [14.013, 3.168, 8.631], [8.058, 4.403, 0.965], [13.562, 4.825, 4.174], [13.309, 7.385, 13.405], [9.644, 11.513, 10.624], [11.261, 8.539, 11.582], [11.103, 10.536, 4.419], [8.231, 0.55, 3.028], [0.648, 11.856, 10.286], [10.314, 6.701, 6.418], [13.179, 6.869, 10.099], [8.806, 13.148, 7.053], [0.524, 5.388, 6.859], [10.551, 13.802, 4.433], [6.819, 6.218, 6.881], [12.635, 14.172, 2.306], [5.566, 8.433, 5.387], [6.009, 2.539, 9.249], [12.595, 7.999, 3.709], [2.843, 7.556, 6.254]], "Se": [[3.761, 3.245, 12.508], [3.126, 9.888, 13.71], [8.544, 9.973, 4.453], [2.454, 0.389, 10.255], [5.485, 12.808, 9.42], [13.822, 13.763, 6.837], [6.651, 10.397, 12.043], [8.649, 12.562, 0.864], [14.07, 12.242, 3.44], [3.69, 12.903, 2.071], [1.856, 5.324, 3.375], [3.169, 1.102, 7.032], [10.686, 3.706, 4.122], [11.09, 10.164, 0.872], [13.743, 9.332, 6.981], [9.775, 1.012, 13.375], [13.242, 3.884, 1.427], [6.09, 9.83, 1.615], [13.383, 10.68, 12.112], [9.249, 6.829, 12.157], [6.214, 13.527, 5.502], [10.561, 7.072, 2.361], [10.61, 1.238, 9.743], [5.446, 6.102, 3.197], [6.194, 1.21, 0.245], [11.45, 4.059, 11.848], [5.915, 6.876, 13.616], [1.688, 5.72, 13.894], [2.357, 9.588, 3.171], [5.92, 10.179, 7.316], [14.115, 2.186, 4.39]]}}, "run_times": ["melt and quench on a learned NEP in LAMMPS, and an anneal on PET-MAD-S 1.6, 6 runs (100 atoms): 814 to 1,138 s each on 4 vCPUs (AMD EPYC, Intel Xeon).", "r²SCAN+rVV10 relaxation in VASP, 6 runs (100 atoms): 709 to 1,210 s each on 16 vCPUs (AMD EPYC, Intel Xeon).", "r²SCAN response to a field in VASP, with no result, 3 runs: 104 to 124 s each on 16 vCPUs (AMD EPYC).", "r²SCAN+rVV10 elastic constants in VASP, 6 runs (100 atoms): 870 to 1,525 s each on 16 vCPUs (AMD EPYC).", "HSE06 levels in VASP, 4 runs (100 atoms): 150 to 263 s each on 16 vCPUs (AMD EPYC, Intel Xeon).", "r²SCAN optical spectrum in VASP, 4 runs (100 atoms): 323 to 996 s each on 16 vCPUs (AMD EPYC, Intel Xeon).", "r²SCAN response to a field in VASP (100 atoms): 2,998 s on 16 vCPUs (AMD EPYC).", "r²SCAN+rVV10 force constants in VASP (100 atoms): 1,522 s on 16 vCPUs (AMD EPYC)."]}